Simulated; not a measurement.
{"material": "amorphous Ta₃₇Hf₃₅Ge₂₂W₆ oxide", "nominal_atomic_percent": {"Ge": 6.78, "Hf": 10.79, "O": 69.18, "Ta": 11.4, "W": 1.85}, "how_its_cells_were_made": "The learned potential PET-MAD-S 1.6 cooled 6 melts of about 102 atoms (starting temperature 4300 to 4500 K) at 95 to 99 K/ps, with its pressure corrected to DFT's, to 45% of their starting temperature, and then to 300 K in a few ps. VASP, in r²SCAN+rVV10 without spin, then relaxed each glass's atoms and volume at 0 K. Springs kept the hot anions from pairing. So fast a quench leaves more disorder than a real glass has, and the composition may really crystallise or unmix.", "cell": "Number 6 of 6. One cell's values scatter about the glass's.", "atoms_in_the_cell": {"Ge": 6, "Hf": 11, "O": 70, "Ta": 12, "W": 2}, "structure": {"method": "A learned potential's quench, last relaxed in r²SCAN+rVV10 by our DFT code.", "cubic_cell_side_angstrom": 11.216, "positions_angstrom": {"Ge": [[2.09, 2.39, 4.08], [4.32, 2.05, 9.65], [2.69, 10.77, 5.51], [4.64, 10.98, 2.1], [6.97, 1.77, 11.12], [4.15, 6.41, 6.84]], "Hf": [[8.14, 10.55, 7.71], [0.65, 8.08, 4.37], [6.14, 0.45, 5.56], [2.62, 3.7, 7.24], [10.1, 0.3, 10.44], [7.67, 0.24, 2.33], [5.41, 2.7, 3.12], [6.03, 4.79, 9.55], [3.01, 3.18, 1.09], [8.14, 2.61, 8.04], [2.2, 10.93, 10.92]], "O": [[2.32, 5.8, 7.32], [4.62, 9.62, 3.35], [2.47, 9.15, 4.89], [8.76, 7.59, 10.63], [3.02, 9.43, 9.87], [0.71, 11.02, 9.42], [1.89, 3.96, 10.7], [4.78, 4.14, 1.68], [10.83, 4.81, 0.06], [1.5, 2.28, 2.37], [7.52, 6.64, 2.47], [3.16, 10.39, 1.33], [2.17, 4.98, 1.77], [7.37, 3.1, 10.03], [7.78, 8.41, 7.77], [6.15, 4.69, 3.75], [10.23, 9.72, 0.31], [6.87, 2.26, 1.62], [10.79, 2.24, 10.46], [5.95, 2.59, 5.19], [8.34, 0.69, 0.31], [1.81, 3.02, 5.66], [9.13, 3.53, 3.71], [6.36, 5.64, 0.15], [3.58, 3.19, 3.7], [0.61, 0.27, 0.85], [3.94, 6.96, 5.1], [8.23, 7.63, 5.25], [9.97, 10.76, 6.75], [7.16, 10.12, 6.0], [9.83, 6.56, 7.36], [4.2, 1.56, 1.79], [9.25, 2.47, 6.27], [8.0, 4.9, 6.01], [9.76, 0.89, 2.62], [8.98, 1.0, 8.9], [5.66, 1.04, 10.16], [7.25, 9.99, 9.54], [2.95, 1.51, 10.66], [4.59, 3.59, 10.43], [4.67, 7.01, 2.24], [9.8, 9.77, 9.04], [4.57, 5.89, 8.66], [9.57, 3.95, 8.71], [4.27, 11.2, 5.98], [8.16, 9.6, 2.91], [0.4, 7.38, 0.37], [3.81, 2.29, 8.03], [7.33, 6.24, 8.76], [0.24, 10.01, 3.52], [0.42, 8.61, 6.45], [5.77, 0.63, 3.46], [5.47, 7.99, 10.23], [8.0, 0.98, 4.34], [1.01, 3.3, 8.34], [2.8, 6.64, 10.61], [0.56, 6.4, 5.5], [6.01, 6.37, 6.41], [1.6, 11.04, 6.83], [7.02, 1.07, 7.3], [6.14, 10.72, 1.24], [0.39, 5.73, 9.08], [1.99, 7.58, 2.98], [10.28, 7.55, 3.23], [0.56, 8.29, 8.81], [2.28, 0.57, 4.07], [4.28, 4.62, 6.27], [0.07, 1.69, 4.37], [6.45, 3.8, 7.71], [3.76, 8.01, 7.6]], "Ta": [[6.16, 4.4, 5.76], [0.36, 0.44, 2.74], [3.77, 7.78, 9.49], [0.53, 6.76, 7.38], [3.67, 8.02, 3.62], [7.26, 8.16, 9.61], [8.5, 7.88, 3.44], [0.19, 10.08, 7.7], [1.37, 5.67, 0.28], [10.49, 8.31, 10.43], [8.01, 6.61, 6.9], [5.89, 5.68, 1.96]], "W": [[11.09, 3.85, 9.67], [9.48, 2.08, 4.53]]}}, "density": {"method": "The volume that VASP's r²SCAN+rVV10 gave after the learned potential's quench.", "known_error": "It was 4% from the measured density (root mean square) in 45 oxide glasses and dense films.", "g_per_cm3": 7.13}, "thermal_conductivity": {"method": "Calculated by the harmonic theory of Allen and Feldman, in r²SCAN+rVV10 without spin, by our plane-wave PAW DFT code. That relaxed the cell's atoms again at its volume, to 0.003 eV/Å, and found its force constants by perturbation theory, at 500 eV and Γ. They were interpolated to 4×4×4 wavevectors, with the long-ranged forces of the Born charges. A mode's diffusivity sums its couplings to the others by the heat flux, and we gave that sum's delta function a Gaussian's standard deviation of 1.1 meV, which is four spacings of the lower half of the modes. The modes have Bose–Einstein statistics, and the structure is frozen at every temperature. Anharmonicity, the long free paths of sound waves, any electrons' heat and a film's interfaces are left out.", "known_error": "It usually reads low, and it failed its check on films. For about 55 bulk oxide glasses at room temperature, it gave a median 0.8 of the measured value, and 0.65 to 1.1 for eight in ten. About a quarter of those were measured as diffusivities, which we multiplied by our own heat capacities. For 19 oxide and nitride films the median was 0.8 too, but that range was 0.5 to 1.6, and it predicted the changes between one laboratory's films no better than assuming none. In–Zn and In–Ga–Zn oxides read 0.45 to 0.75, and no oxide of Hf or Zr could be checked. Other temperatures are nearly unchecked, and the cold values can be much lower still, as Si₃N₄'s was at 100 K.", "at_300_k_w_per_m_k": 0.64, "along_x_y_and_z_at_300_k_w_per_m_k": [0.719, 0.609, 0.591], "by_temperature_w_per_m_k": {"100 K": 0.338, "150 K": 0.447, "200 K": 0.529, "250 K": 0.592, "300 K": 0.64, "400 K": 0.704, "500 K": 0.742, "600 K": 0.766}}, "dielectric_response": {"method": "Perturbation theory in r²SCAN+rVV10 by our DFT code, on a shifted 2×2×2 mesh, with the ions' part from the harmonic modes at Γ. One soft mode can dominate that part in a cell.", "known_error": "These weren't themselves checked against measurements. In 356 oxide cells both constants were a median 2% above those of a method in VASP, whose static constant erred by about 25% against measured oxides. That one was 1.6 to 1.8 times too high for five of nine films with much La or Zr, and only 0.4 to 0.6 of the four highest measured constants, those of Nb₂O₅, SrTa₂O₆, LaLuO₃ and a bismuth borate.", "electronic_dielectric_constant": 3.85, "static_dielectric_constant": 15.8, "mean_born_charges_e": {"Ge": 3.9, "Hf": 5.17, "O": -2.26, "Ta": 5.6, "W": 5.46}}, "run_times": ["r²SCAN+rVV10 relaxation, perturbation theory with a field and Allen–Feldman sums in our DFT code (101 atoms): 888 s on 16 vCPUs (AMD EPYC)."]}